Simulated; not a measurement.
{"formula": "ZrTi2Nb6", "space_group": "C2/m", "property": "relaxed structure and formation energy", "method": {"name": "r²SCAN", "program": "dft", "known_error": "On alloys and other crystals with few anions or none in our tests, it missed measured formation enthalpies by 0.05 eV per atom and volumes by 1.5% on average. Its competing phases and elements may have used any of our builds. Put on one zero, their energies agreed within 0.13 meV per atom in nine of ten, but about one magnetic run in fifty ended in another state."}, "notes": ["A learned potential took the relaxation's first steps, and DFT finished it. No distortion of lower symmetry was looked for, except any that an order of spins or orbitals brings, so the crystal may be unstable against one.", "The hull is built from a list of measured and predicted phases of these elements, in the same method. Most of those were relaxed by a learned potential and then loosely by DFT, which in a few left the potential's cell as it was.", "In our tests the cohesive energies of 22 transition metals missed by 0.4 eV per atom on average, and a compound carries its elements' errors in proportion.", "The states at the Fermi level are averaged over about 0.1 eV.", "A label such as Nb1 counts that element's sites, in the structure's order.", "The formation energy is relative to ω-Zr (lower in r²SCAN than its usual form), ω-Ti (lower in r²SCAN than its usual form) and bcc Nb.", "Our list of phases has no other structure of this formula, so none was compared."], "caution": "Some of these results are doubtful; see the notes after them.", "values": {"formation_energy_eV_per_atom": 0.055, "energy_above_hull_meV_per_atom": 55, "cohesive_energy_eV_per_atom": 5.91, "band_gap_eV": 0.0, "states_at_fermi_level_per_eV_per_atom": 1.51, "unenhanced_sommerfeld_coefficient_mJ_per_K2_per_mol_of_atoms": 3.56, "density_g_per_cm3": 7.49, "volume_Å3_per_atom": 18.35, "magnetic_order": "antiferromagnetic", "kind_of_order_is_decided_in_this_method": false, "net_moment_μB_per_formula_unit": 0.0, "dimensions_of_bonding": 3, "is_polar": false, "nearest_neighbours_Å": {"Nb–Nb": 2.76, "Ti–Nb": 2.79, "Zr–Nb": 2.91}, "neighbours": {"Zr": "12 Nb at 2.91 to 3.35 Å and 2 Ti at 2.96 Å", "Ti": "12 Nb at 2.79 to 3.39 Å, 1 Ti at 2.85 Å and 1 Zr at 2.96 Å", "Nb1": "9 Nb (4 at 2.76 to 2.85 and 5 at 3.26 to 3.39 Å), 4 Ti (1 at 2.79, 2 at 2.84 and 1 at 3.39 Å) and 1 Zr at 2.91 Å", "Nb2": "8 Nb (5 at 2.78 to 2.99 and 3 at 3.39 to 3.51 Å), 3 Ti (1 at 2.89 and 2 at 3.31 Å) and 3 Zr (2 at 2.93 and 1 at 3.25 Å)", "Nb3": "7 Nb (6 at 2.76 to 2.99 and 1 at 3.39 Å), 5 Ti (2 at 2.94, 1 at 3.22 and 2 at 3.25 Å) and 2 Zr at 3.35 Å"}, "lowest_mixture_of_other_formulas": [{"formula": "Nb", "share_of_atoms": 0.667}, {"formula": "Ti", "share_of_atoms": 0.222}, {"formula": "Zr", "share_of_atoms": 0.111}], "energy_above_that_mixture_meV_per_atom": 55}, "structure": {"cell": {"a": 10, "b": 4.689, "c": 7.247, "beta": 103.61}, "sites": [["Zr", "2a", 0, 0, 0], ["Ti", "4i", 0.1151, 0, 0.659], ["Nb", "4i", 0.224, 0, 0.3388], ["Nb", "4i", 0.326, 0, 0.0094], ["Nb", "4i", 0.4373, 0, 0.6604]], "relaxed_in": "r²SCAN", "before_relaxation": {"source": "a calculated one from the Alexandria database", "space_group": "C2/m", "cell": {"a": 9.963, "b": 4.679, "c": 7.326, "beta": 103.3}, "sites": [["Zr", "2a", 0, 0, 0], ["Ti", "4i", 0.115, 0, 0.6596], ["Nb", "4i", 0.2219, 0, 0.339], ["Nb", "4i", 0.3256, 0, 0.0075], ["Nb", "4i", 0.4372, 0, 0.6608]]}}, "notes_on_the_results": {"notes": ["The magnetic order is undecided, since the lowest states are too close to rank with confidence. DFT often gives a metal weak moments that the real one lacks, so this one's may not be real."]}, "run_times": {"relaxation_and_ground_state": ["The learned potential PET-MAD, first guess at the structure, which DFT may not use (9 atoms): 15 s on 4 vCPUs (AMD EPYC).", "r²SCAN single point, 2 runs (9 atoms): 13 s (200 k-points, light settings) and 24 s (72 k-points, spin-polarised) on 4 vCPUs (Intel Xeon).", "r²SCAN single point, 8 runs (spin-polarised): from 6 s (9 atoms, 200 k-points, light settings) to 59 s (18 atoms, 288 k-points) on 16 vCPUs, summing to 2.9 min.", "r²SCAN relaxation, 2 runs (spin-polarised): 24 s (9 atoms, 240 k-points, 6 steps) and 2.6 min (18 atoms, 288 k-points, 5 steps) on 16 vCPUs.", "r²SCAN single point, 9 runs (spin-polarised, light settings): from 31 s to 2.0 min (both of those: 18 atoms, 120 k-points) on 16 vCPUs, summing to 9.5 min.", "r²SCAN single point with band energies (18 atoms, 288 k-points, bands at 232 k-points, spin-polarised): 2.7 min on 16 vCPUs (Intel Xeon).", "Together these used 4.9 vCPU-hours."]}}